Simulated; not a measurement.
{"formula": "Sn2Se2S", "space_group": "Immm", "property": "orbital make-up of the electronic states", "method": {"name": "r²SCAN+rVV10, with Löwdin's projections of the states", "program": "our DFT code", "known_error": "In our tests on 61 crystals, our DFT code and VASP agreed within 0.05 eV on a centre and 1 point on a share nine times in ten, but another choice of orbitals often changes a share by 10 to 60% of itself, and typically moves a centre by 0.1 eV, or by 0.3 for an early metal's d and 0.7 for a metal's p."}, "notes": ["Our DFT code projects the states on free atoms' orbitals, made orthogonal by Löwdin's method, and our own script averages over energy, so counts and shares are approximate.", "A shell's centre is the mean energy of the middle 80% of its filled states, over all its element's atoms, and its marks are the means around their 10% and 90% points. Its count includes its share of the bonds, so a formally empty shell has one too.", "Energies are from the Fermi level, and states are counted down to −17 eV. A shell may have gaps between its marks, so its centre is a mean and needn't be a level. Weight in a distant band can pull a mark far out, and the centre too.", "Densities of states are of both spins, and are converged to about 5%, except beside narrow peaks and in dips. Those at the Fermi level are averaged over about 0.1 eV, so beside a steep edge they take in its tail.", "The rest of the states lies in shells that aren't named, such as most elements' outer s, or in no orbital, as between the atoms.", "These states are calculated without spin–orbit coupling, which would split Se 4p and Sn 5p."], "structure": {"cell": {"a": 3.856, "b": 5.782, "c": 11.444}, "sites": [["Sn", "4i", 0, 0, 0.1637], ["Se", "4j", 0.5, 0, 0.3353], ["S", "2b", 0, 0.5, 0.5]], "relaxed_in": "r²SCAN+rVV10", "starting_structure": "a calculated one from the Alexandria database"}, "values": {"filled_shells": {"Sn 5s": {"electrons_per_atom": 1.6, "centre_eV": -6.87, "lower_mark_eV": -11.7, "upper_mark_eV": -1.0}, "Sn 5p": {"electrons_per_atom": 1.9, "centre_eV": null, "lower_mark_eV": null, "upper_mark_eV": -2.0}, "Se 4p": {"electrons_per_atom": 4.4, "centre_eV": -3.23, "lower_mark_eV": -6.5, "upper_mark_eV": -1.3}, "S 3p": {"electrons_per_atom": 4.6, "centre_eV": -3.33, "lower_mark_eV": -7.0, "upper_mark_eV": -1.6}}, "states_at_the_fermi_level_per_eV_per_atom": 0.34, "mean_states_per_eV_per_atom_in_ranges_from_the_fermi_level": {"−1.5 to 0 eV": 0.24, "−0.3 to 0 eV": 0.32, "0 to 0.3 eV": 0.4, "0 to 1.5 eV": 0.27}, "shares_at_the_fermi_level_percent": {"Se 4p": 39, "Sn 5s": 29, "S 3p": 16, "Sn 5p": 11, "the rest": 5}, "states_at_the_fermi_level_per_eV_per_atom_of_its_element": {"Sn 5s": 0.25, "Sn 5p": 0.094, "Se 4p": 0.33, "S 3p": 0.26}}, "ground_state": {"method": "r²SCAN+rVV10", "program": "our DFT code", "energy_above_hull_meV_per_atom": 90, "magnetic_order": "none"}, "notes_on_the_results": {"notes": ["Part of Sn 5p lies far down, among the s bands, which pull its lower mark down to −13.8 eV, and can pull its centre too, which comes out at −5.71 eV, so neither is given as a value.", "Within 1.5 eV of the Fermi level the density of states, per eV and atom and averaged over about 0.1 eV, is highest (0.51) at the lower end of that range. Within 1.5 eV of the Fermi level it is lowest (0.030) at +1.35 eV."]}, "run_times": {"this_property": ["Our DFT code, r²SCAN+rVV10 single point with density of states (5 atoms, 10×10×10 k-mesh, 18×18×18 k-mesh for the density of states): 24 s on 16 vCPUs (AMD EPYC)."]}}